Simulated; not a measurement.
{"formula": "V2O5", "space_group": "P2_1/m", "property": "spin–orbit splittings at the band edges", "method": {"name": "r²SCAN with spin–orbit coupling", "program": "dft", "known_error": "In our tests on 11 semiconductors with no atom heavier than tellurium, r²SCAN's split-off energies were typically 5% under the measured ones (in Carrier and Wei, arXiv:cond-mat/0403409), while its gaps are usually too narrow, and its spin splittings have had only one test against measurement (Sakano et al., arXiv:1205.3005)."}, "notes": ["The bands, and so the gap, were made self-consistent with spin–orbit coupling, with no atom moved.", "The crystal has an inversion, which with time reversal keeps every level twofold, so no band's spins are split.", "Coordinates of k are in the reciprocal axes of the conventional cell.", "The remaining notes are on the crystal's structure and ground state.", "The measured crystal that matches it was made under high pressure, and may be only metastable at normal pressure.", "A real form can lie above another if it is made at high pressure or temperature. DFT can also misrank two forms, as r²SCAN puts rutile above anatase, and hcp Co above bcc.", "The gap in r²SCAN+rVV10 is typically 20 to 30% too narrow, by our tests."], "caution": "The crystal's structure or ground state is in some doubt; see the notes after the results.", "values": {"r²SCAN_gap_without_the_coupling_eV": 1.8, "r²SCAN_gap_with_the_coupling_eV": 1.8, "valence_top_at": "near k = (0.5, 0.47, −0.5)", "conduction_bottom_at": "zone-boundary point k = (0, 0, 0.5)", "valence_spin_splitting_meV": 0, "valence_spin_splitting_coefficient_α_eV_Å": 0, "conduction_spin_splitting_meV": 0, "conduction_spin_splitting_coefficient_α_eV_Å": 0}, "measured": ["Measured on V2O5 (Pmmn): band gap 2.34 eV.", "Measured on V2O5 (Pmmn): band gap 2.23 eV.", "Measured on V2O5 (orthorhombic alpha-V2O5, Pmmn): optical gap 2.47 eV (powder, UV-Vis absorption)."], "structure": {"cell": {"a": 6.261, "b": 3.537, "c": 7.043, "beta": 90.46}, "sites": [["V", "2e", 0.1954, 0.25, 0.4002], ["V", "2e", 0.742, 0.25, 0.2181], ["O", "2e", 0.0369, 0.25, 0.1983], ["O", "2e", 0.261, 0.25, 0.6958], ["O", "2e", 0.4397, 0.25, 0.3242], ["O", "2e", 0.6765, 0.25, 0.0038], ["O", "2e", 0.8542, 0.25, 0.5325]], "relaxed_in": "r²SCAN+rVV10", "starting_structure": "a measured one from the Crystallography Open Database"}, "ground_state": {"method": "r²SCAN+rVV10", "program": "dft", "energy_above_hull_meV_per_atom": 16, "magnetic_order": "none"}, "notes_on_the_results": {"notes": ["Without the coupling, neither edge is a threefold level that lies clear of the other bands, so no split-off energy is given.", "The remaining notes are on the crystal's structure and ground state.", "The crystal lies 16 meV per atom above another structure of this formula, one from our own calculations in space group P4/n."]}, "run_times": {"this_property": ["r²SCAN single point, 2 runs (14 atoms): 9 s (60 k-points) and 27 s (252 k-points) on 4 vCPUs (Intel Xeon).", "r²SCAN single point with band energies (14 atoms, 60 k-points, bands at 137 k-points): 8 s on 16 vCPUs (Intel Xeon).", "r²SCAN single point with band energies, 3 runs (14 atoms, 60 k-points): from 4 s (bands at 10 k-points) to 27 s (bands at 39 k-points) on 4 vCPUs, summing to 40 s.", "r²SCAN+SOC single point with band energies (14 atoms, 60 k-points, with a search for the band edges): 4.3 min on 16 vCPUs (AMD EPYC).", "Together these used 76 vCPU-minutes."]}}